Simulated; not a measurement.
{"fragment": "CH3C(CH)CH", "formula": "C4H5", "face": "RhAl(110)", "about": "Part of a network of reactions for the thermal atomic layer deposition of RhAl on itself. The slab was cut from the crystal at rev-vdW-DF2's lattice (a = 2.990 Å), and is 6.4 Å thick, with its lowest 50% of atoms held and Al and Rh outermost. In rev-vdW-DF2 it had the lowest surface energy of 8 endings of 5 low-index faces that aren't polar, each in its smallest cell, at chemical potentials midway between those of the film's equilibria with its two neighbouring solids. In rev-vdW-DF2's tests of this slab with Cl, CO and an adatom, a finer k-mesh than the energies' moved an energy of adsorption by up to 0.04 eV (2.3%), a wider cell (where the site was the same) by 0.009 eV (0.5%), and more held layers by 0.06 eV (3.7%), where the percentages are of those energies' mean size.", "method": "Plane-wave PAW DFT. rev-vdW-DF2 made the structures and vibrations, from starts that learned potentials proposed, and r²SCAN+rVV10, optB88-vdW and RPBE are single points on those structures. optB88-vdW is close kin to rev-vdW-DF2, so their agreement shows little, and RPBE has no dispersion, so it binds large fragments too weakly. A star marks what is adsorbed. Each fragment is alone in its cell on a clean face, where a film that grows is crowded and rough. Energies are electronic, with no zero-point energy unless they say so. The slab is Al32Rh32, with its lowest 32 atoms held, in a cell of 1.01 nm² by 25 Å, with a dipole correction. Its k-mesh is 2×2 shifted for structures and 3×3 for energies, which are extrapolated from a Gaussian smearing of 0.2 eV. Each energy had a search for lower electronic states. rev-vdW-DF2's also tested for a magnet, and the other methods have spin only where it found one. Free molecules and solids were relaxed in rev-vdW-DF2 too, in cells and meshes of their own, and each method has one cutoff for them and the slab. Atoms count as bonded within 1.22 times the sum of their covalent radii plus 0.1 Å, and hollows of different stacking aren't told apart. Wavenumbers are with the slab held still, so by the reduced mass the stretch of a bond to one of its atoms is too low, by up to about half where that atom is much the lighter.", "search": "The learned potential PET-MAD relaxed 112 starts, which were made by docking it at random sites. It then tried 64 changes to the lowest. Another learned potential relaxed 144 more starts. DFT relaxed 5 of the proposed structures.", "known_errors": ["Against 9 binding energies of H, O and small molecules on Ru, Rh and Ir, derived from measurements, the mean absolute error was 0.33 eV (29% of the mean size) in rev-vdW-DF2, 0.49 (43%) in r²SCAN+rVV10, 0.33 (29%) in optB88-vdW and 0.29 (25%) in RPBE. In rev-vdW-DF2, all of them were too strong. RPBE's error is mostly that of NH₃ and two alkanes, which it binds too weakly or not at all. In rev-vdW-DF2, 7 differences between them of over 0.2 eV (0.61 on average) were 25% off, and 100% had the right sign. So rev-vdW-DF2 missed our pass mark (0.2 eV and 25%, with differences under 50% off and 85% right in sign). Trends between faces are barely tested. No measured case had a halogen, a precursor or a large ligand, or was on Mo or a compound.", "A random 75 early fragments were searched again, about three times as hard and from another seed. In rev-vdW-DF2 that found a state over 0.1 eV lower (3% of a mean formation energy) in 6 of them, by at most 0.8 eV. The larger ones among them had had about 50 to 65 starts on PET-MAD, where later ones have 112."], "first_starts_that_became_something_else_on_PET-MAD": {"cyclo[C(CH3)CHCH]*": 7}, "formation_energy_eV": {"reaction": "4 CH4(g) → CH3C(CH)CH* + 5.5 H2(g)", "rev-vdW-DF2": 4.14, "r²SCAN+rVV10": 4.52, "optB88-vdW": 4.18, "RPBE": 5.49, "range": "1.35 eV, 29% of their mean size (0.38 eV without RPBE)", "signs": "agree"}, "in_rev-vdW-DF2": {"bonded": "C to 1 Al and 2 Rh; C to 1 Rh; C to 1 Al and 1 Rh", "bonds_to_the_slab_Å": {"C1–Rh(s)": [2.08, 2.34], "C1–Al(s)": [2.25], "C3–Rh(s)": [2.27], "C4–Al(s)": [2.0], "C4–Rh(s)": [2.27]}, "own_bonds_Å": {"C1–H2": 1.12, "C1–C3": 1.44, "C3–C4": 1.42, "C4–H5": 1.1, "C3–C6": 1.51, "C6–H7": 1.1, "C6–H8": 1.1, "C6–H9": 1.1}, "bader_charge_e": -1.26, "bader_charges_e": {"C1": -0.52, "H2": -0.01, "C3": -0.04, "C4": -0.77, "H5": -0.0, "C6": 0.03, "H7": 0.02, "H8": 0.01, "H9": 0.02}, "work_function_eV": {"clean": 5.05, "with_it": 4.46}, "d_band_centre_of_the_bonded_atoms_when_clean_eV": -1.61, "largest_move_of_a_slab_atom_Å": 0.23, "wavenumbers_cm-1": "106 130 162 236 271 311 330 520 568 611 802 853 875 985 1002 1077 1155 1297 1349 1353 1429 1432 2796 2938 2946 2997 3025", "poses_and_their_eV_above_it_on_the_structures_mesh": [["C to 1 Al and 2 Rh; C to 1 Rh; C to 1 Al and 1 Rh", 0.0], ["C to 1 Al and 1 Rh (×2); C to 1 Al", 0.01], ["C to 1 Al and 1 Rh (×2); C to 1 Rh", 0.03], ["C to 1 Al and 1 Rh (×2); C to 1 Al", 0.09], ["C to 1 Al and 1 Rh (×2); C to 1 Al", 0.2]], "structure_Å": "C1 0.00 0.00 1.46; H2 0.69 -0.69 2.00; C3 -0.02 1.28 2.13; C4 -0.91 2.27 1.63; H5 -0.88 3.22 2.18; C6 0.84 1.52 3.34; H7 0.26 1.29 4.25; H8 1.73 0.89 3.34; H9 1.15 2.57 3.40; Al(s) 1.47 -0.74 -0.07; Rh(s) 0.54 1.72 -0.02; Rh(s) -1.21 -0.60 -0.12; Al(s) -2.22 1.84 0.19"}, "run_times": ["a search for a fragment's poses with the learned potential PET-MAD (73 atoms): 293 s on 16 vCPUs (AMD EPYC).", "relaxations with a learned potential, and not DFT (73 atoms): 22 s on one shared H100.", "rev-vdW-DF2 relaxation of a slab, 6 runs (64 to 73 atoms): 21 to 282 s each on 16 vCPUs (AMD EPYC, Intel Xeon).", "rev-vdW-DF2 single point on a slab, with a search for lower electronic states, 4 runs (64 to 73 atoms): 12 to 204 s each on 16 vCPUs (AMD EPYC).", "r²SCAN+rVV10 single point on a slab, with a search for lower electronic states, 2 runs (64 to 73 atoms): 72 to 236 s each on 16 vCPUs (AMD EPYC, Intel Xeon).", "optB88-vdW single point on a slab, with a search for lower electronic states, 2 runs (64 to 73 atoms): 21 to 122 s each on 16 vCPUs (AMD EPYC, Intel Xeon).", "RPBE single point on a slab, with a search for lower electronic states, 2 runs (64 to 73 atoms): 18 to 54 s each on 16 vCPUs (AMD EPYC, Intel Xeon).", "rev-vdW-DF2 force constants of an adsorbate by finite differences in the DFT code, 2 runs (73 atoms): 325 to 440 s each on 16 vCPUs (AMD EPYC)."]}